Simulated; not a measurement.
{"property": "binding energies and charge levels of a defect pair", "host": "bulk 2H-WS₂", "formula": "WS2", "space_group": "P6_3/mmc", "defect": "O on a site of S next to O on a site of S", "symbol": "O_S–O_S", "method": "The defects' values and the gaps are calculated by DFT, and not measured. The main ones are the hybrid HSE06's, with r²SCAN's beside them where those were obtained. The program is the DFT code, a plane-wave PAW code, at 420 eV, with one mean-value k-point in each supercell. In every functional the cell is held at the measured lattice, and the host's sites and the distances between them are r²SCAN's. At each charge r²SCAN relaxed many starts in the small cell (sites, bonds made or broken, spins and random moves), and the best of those in the main cell. HSE06 then relaxed the best few at the charges that might be stable, with further starts where a carrier might settle on one atom. Charged cells have Kumagai and Oba's correction (Phys. Rev. B 89, 195205), by our own code, with the static permittivity. Band edges are the perfect crystal's in the same functional, a hybrid's from a coarse mesh plus r²SCAN's change to a fine one, and they aren't shifted to the measured gap. As a check of the size, r²SCAN's lowest structures were relaxed again in the large cell. There is no spin–orbit coupling, dispersion term or vibrational energy. Each run's spin is collinear and fixed. Open shells with no net spin were tried only on dangling bonds in a covalent crystal, or where some moments had turned over by themselves. Holes on separate anions were mostly tried only with parallel spins, so their net spin is undecided.", "known_error": "Against 60 measured levels of pairs, most of them in Si and none a deep one in an oxide, this method's HSE06 missed by 0.09 eV on average and by at most 0.42, so close levels or spins may be in the wrong order, and 14 of the 60 came out metastable or at or beyond a band's edge. Against 18 measured binding energies HSE06 missed by 0.21 eV on average and by at most 0.74, nearly always binding too strongly. Other functionals' values weren't checked against measurements. Levels in wide-gap oxides and nitrides are probably less sure, since they move with the share of exact exchange. The large cell moved about 95% of r²SCAN's levels and bindings by 0.09 eV or less, though it tends to move a layered host's further. Searching 61 defects again, with three times the random moves, found a lower state in HSE06 for 5 of them, by 0.2 to 0.5 eV, and at 7 of 183 stable charges.", "definitions": "The two parts are nearest neighbours of their kinds of site, and an interstitial lies beside its partner or on an atom beside it. A binding energy is the separate parts' energy less the pair's, so it's positive where they attract. At a fixed charge the parts share it in the cheapest way that their counted states allow, which may leave a hole (h⁺) or an electron (e⁻) to the crystal. At a given Fermi level each has its own stable charge, and electrons come and go at that level. A neutral defect is the lowest of its neutral state and its charged ones with their carriers given to the crystal, at the band's edge or self-trapped. Each charge has the lowest sites, shape and spin that were found for it, so a level may join states on unlike sites. Levels are thermodynamic. Stable charges, structures and unlabelled values are HSE06's. A level at or just beyond an edge is of a localised state, and may lie inside the real gap, above all where HSE06's is too narrow. Another functional's values are for the same charges, from its own valence band, and may lie outside its own gap. They're left out where no such state was obtained in it, or its lowest isn't counted. A state isn't counted if a carrier has over 30% of its weight spread on the far half of the atoms, so shallow, hydrogen-like levels are missing, and such a donor or acceptor shows as charged across the gap. Nor is one in which the host breaks down at an extreme charge, by joining its anions with more holes than the parts bring or by further atoms leaving their sites, though most that have a milder charge's shape do count, as do most pairs with v_O at +2. Such states weren't searched in full. A state's energy is its cell's less the perfect cell's, with its electrons exchanged at the valence band's top and no reservoir for its atoms. Its nearest atoms are in Å from its middle. An atom's moment is the spin in its share of the cell, which can be a neighbour's dangling bond's. A small v is a vacancy.", "notes_with_values_in_HSE06_unless_they_name_another_method": [], "band_gap_eV": {"HSE06": 1.51, "r2SCAN": 1.09}, "binding_energies": {"at_fixed_charge": [{"reaction": "O_S(0) + O_S(0) → O_S–O_S(0)", "binding_eV": {"HSE06": 0.22, "r2SCAN": 0.2, "r2SCAN_in_the_large_cell": 0.22}}], "by_fermi_level_in_HSE06": [{"fermi_level": "the valence band's top", "reaction": "O_S(0) + O_S(0) → O_S–O_S(0)", "binding_eV": {"HSE06": 0.22}}, {"fermi_level": "mid-gap", "reaction": "O_S(0) + O_S(0) → O_S–O_S(0)", "binding_eV": {"HSE06": 0.22}}, {"fermi_level": "the conduction band's bottom", "reaction": "O_S(0) + O_S(0) → O_S–O_S(0)", "binding_eV": {"HSE06": 0.22}}], "between_neutral_defects_in_HSE06": {"binding_eV": {"HSE06": 0.22}, "with_their_carriers_in_the_crystal": []}, "further_apart_in_r2SCAN": {"charge": 0, "about": "Some pairings beyond nearest neighbours, on the nearest pair's kinds of site, each relaxed once at its spin, with no search. A negative energy means that it's bound more strongly.", "pairings": [{"sites_apart_Å": 4.44, "energy_above_the_nearest_pair_eV": {"r2SCAN": 0.23}}, {"sites_apart_Å": 4.74, "energy_above_the_nearest_pair_eV": {"r2SCAN": 0.2}}, {"sites_apart_Å": 4.74, "energy_above_the_nearest_pair_eV": {"r2SCAN": 0.21}}]}}, "stable_charges_in_HSE06": [0], "charge_transition_levels": [], "parts_alone": {"O_S": {"stable_charges_in_HSE06": [0], "charge_transition_levels": []}}, "states": [{"method": "HSE06", "charge": 0, "stable_for_fermi_levels_eV": [0.0, 1.51], "net_spin_μB": 0, "structure": "One O lies 0.40 Å from a 3-fold site of S, with 3 W at 2.05 Å and 1 O at 2.33 Å. One O lies 0.40 Å from a 3-fold site of S, with 3 W at 2.05 to 2.06 Å and 1 O at 2.33 Å. Those two atoms are 2.33 Å apart.", "energy_eV": {"HSE06": 673.053}, "of_which_Kumagai_Oba_correction_eV": 0, "nearest_atoms": ["O 0.00 0.00 1.16", "O 0.00 0.00 -1.16", "W -1.47 -0.85 0.00", "W 1.47 -0.85 0.00", "W 0.00 1.69 0.00", "S 3.09 -0.01 -1.55", "S 1.53 2.68 1.55", "S 3.09 -0.01 1.55", "S 1.53 2.68 -1.55", "S -1.56 -2.67 -1.55", "S -3.09 -0.01 1.55", "S -1.56 -2.67 1.55", "S -3.09 -0.01 -1.55", "S 1.56 -2.67 -1.55", "S -1.54 2.69 1.55", "S 1.56 -2.67 1.55", "S -1.54 2.69 -1.55"], "next_state_found": {"method": "HSE06", "higher_by_eV": {"HSE06": 0.22}, "net_spin_μB": 0, "structure": "One O lies 0.52 Å from a 3-fold site of S, with 3 W at 2.06 Å. One O lies 0.52 Å from a 3-fold site of S, with 3 W at 2.06 Å. Those two atoms are 4.47 Å apart."}}], "search": {"charges_tried": [-2, -1, 0, 1, 2], "r2SCAN_relaxations_in_the_small_cell": 209, "r2SCAN_relaxations_in_the_main_cell": 7, "HSE06_relaxations": 3}, "host_crystal": {"lattice": "measured (Schutte et al., Journal of Solid State Chemistry, 1987, doi:10.1016/0022-4596(87)90057-0), with the atoms relaxed in r²SCAN", "primitive_cell_Å": ["3.1530 0.0000 0.0000", "-1.5765 2.7306 0.0000", "0.0000 0.0000 12.3230"], "atoms_Å": ["W 0.0000 1.8204 3.0808", "W 1.5765 0.9102 9.2423", "S 0.0000 1.8204 7.6779", "S 1.5765 0.9102 4.6451", "S 1.5765 0.9102 1.5164", "S 0.0000 1.8204 10.8066"], "static_permittivity_in_r2SCAN_xx_yy_zz": [13.4, 13.4, 5.8], "supercells": {"small": {"atoms": 72, "nearest_image_Å": 10.9}, "main": {"atoms": 120, "nearest_image_Å": 12.6, "matrix": [[0, -4, 0], [1, 0, 1], [-5, -3, 0]], "k_point": [0.23, 0.27, 0.25]}, "large": {"atoms": 240, "nearest_image_Å": 17.6}}}, "run_times": ["search of many r²SCAN relaxations, four at a time, in the small cell, 6 runs (72 atoms): 452 to 1,633 s each on 16 vCPUs (AMD EPYC).", "r²SCAN relaxation, in the main cell, 14 runs: 48 to 139 s each on 8 vCPUs (AMD EPYC).", "HSE06 band edges, in the primitive cell (6 atoms): 13 s on 32 vCPUs (AMD EPYC).", "r²SCAN band edges, in the primitive cell, 2 runs (6 atoms): 6 to 11 s each on 32 vCPUs (AMD EPYC).", "HSE06 relaxation, in the main cell, 4 runs: 6 s each on one H100.", "r²SCAN relaxation, in the large cell, 2 runs: 4 to 5 s each on one H100."]}